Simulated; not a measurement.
{"material": "amorphous Ta₆₇Hf₂₃Zr₁₀ oxide", "family": "optical oxide films and glasses", "design": {"base": "Ta", "second": "Zr", "second_percent": 10, "third": "Hf", "third_percent": 23, "fourth": null, "fourth_percent": 0}, "nominal_atomic_percent": {"Hf": 6.9, "O": 70.01, "Ta": 20.09, "Zr": 3.0}, "method": "One cell of this glass, which learned potentials quenched from the melt and DFT then relaxed. One cell's values scatter about the glass's. Springs kept the hot anions from pairing. So fast a quench leaves more disorder than a real glass has, and the composition may really crystallise or unmix. VASP then calculated the cells in r²SCAN+rVV10 at one k-point, without spin. A cell counts as relaxed if no force is over 0.15 eV/Å. A learned potential proposes how the ions follow a strain or a field, and directions in which it slides are pinned. That can leave one cell's modulus a fifth too high. The moduli are Voigt's averages, an upper bound. Neighbours are counted within 1.32 times the cation's usual distance to its three nearest anions, and their means are over the cations. The mean bond length averages each kind of bond's median. The formation energy is from the elements' crystals and molecules, whose runs had their own cutoff and k-meshes, with no correction. The electrons' responses are plain r²SCAN's. The spectrum is of independent electrons on a finer mesh, with the empty bands raised by HSE06's shift. Tauc's line is fitted where α is 30,000 to 200,000 per cm, and no gap is given where it ends well below the cells' lowest transitions. The index is at 633 nm, from ε∞ in a finite field, with that spectrum's dispersion.", "check_against_measurements": {"summary": "Against measurements on dense films and bulk glasses of oxides and oxynitrides, this method's mean error, and its root-mean-square error in a change, were: density 1% low and 5% (45 cases); Young's modulus 18% low and 21% (29 cases); index 1% high and 3% (34 cases); dielectric constant κ 3% low and 37% (76 cases); Tauc gap 13% low and 23% (31 cases, and 1 with no value). Over amorphous materials of all sorts, they were 1% high and 2% for 50 bond lengths, and 1% high and 13% for 53 coordination numbers. No formation energy or thermal conductivity was compared.", "properties": {"density": {"bar": "met", "least_change_taken_as_resolved": "12%"}, "Young's modulus": {"bar": "missed, with an error in a change of 21% (23% among films), against a bar of 11% and 64% for predicting no change", "least_change_taken_as_resolved": "26%"}, "refractive index": {"bar": "missed, with an error in a change of 4.1% among films, against a bar of 3.5% and 19% for predicting no change", "least_change_taken_as_resolved": "7%"}, "dielectric constant κ": {"bar": "missed, with an error in a change of 37% (45% among films), against a bar of 15% and 90% for predicting no change", "least_change_taken_as_resolved": "57%"}, "Tauc gap": {"bar": "missed, with an error in a change of 23%, against a bar of 9% and 39% for predicting no change", "least_change_taken_as_resolved": "26%"}, "mean bond length": {"bar": "missed, with an error in a change of 2.7% among films, against a bar of 2% and 22% for predicting no change", "least_change_taken_as_resolved": "4%"}, "mean coordination number": {"bar": "missed, with an error in a change of 13% (15% among films), against a bar of 10% and 69% for predicting no change", "least_change_taken_as_resolved": "17%"}}}, "atoms_in_the_cell": {"Hf": 7, "O": 70, "Ta": 20, "Zr": 3}, "density_g_per_cm3": 8.226, "youngs_modulus_gpa": 117.874, "mean_coordination": 6.0, "mean_bond_length_angstrom": 2.03, "formation_energy_ev_per_atom": -3.225, "static_dielectric_constant": 20.523, "refractive_index": 2.174, "tauc_gap_ev": 4.602, "bulk_modulus_gpa": 88.973, "shear_modulus_gpa": 46.073, "electronic_dielectric_constant": 4.539, "hse06_gap_between_levels_at_gamma_ev": 4.466, "failures": [], "structure_from_the_learned_potential": {"cubic_cell_side_angstrom": 11.05, "positions_angstrom": {"Hf": [[7.39, 5.999, 1.498], [6.376, 3.996, 6.407], [3.421, 0.882, 10.271], [10.105, 7.17, 10.569], [9.695, 4.363, 8.228], [6.677, 2.416, 9.294], [1.953, 9.992, 5.859]], "O": [[4.906, 1.816, 1.781], [3.8, 4.327, 2.708], [9.805, 2.357, 7.299], [0.241, 9.553, 10.577], [0.409, 4.296, 7.128], [6.005, 10.56, 6.86], [8.654, 6.414, 3.046], [9.958, 2.729, 4.415], [2.591, 5.677, 4.992], [0.079, 9.456, 6.712], [10.798, 5.678, 4.239], [3.791, 10.039, 10.734], [5.546, 2.311, 7.452], [0.154, 0.482, 8.5], [1.195, 8.746, 4.301], [8.459, 6.058, 11.017], [3.033, 2.699, 0.18], [3.397, 0.516, 6.262], [5.532, 5.238, 7.792], [5.111, 5.26, 5.201], [8.626, 8.661, 0.106], [7.699, 3.8, 8.072], [8.675, 10.855, 5.376], [4.7, 7.241, 9.795], [9.223, 6.067, 7.196], [5.323, 3.932, 10.097], [10.65, 2.737, 1.139], [7.573, 9.259, 3.259], [9.374, 8.083, 5.027], [7.403, 2.186, 5.725], [2.259, 9.733, 7.947], [7.934, 4.729, 5.297], [1.825, 7.007, 2.709], [3.531, 6.845, 6.956], [3.51, 8.893, 5.136], [0.511, 1.037, 5.859], [1.69, 9.608, 1.889], [4.278, 9.952, 2.553], [8.257, 8.919, 7.197], [8.519, 3.907, 2.422], [0.721, 6.882, 6.776], [2.617, 3.566, 6.342], [4.309, 7.26, 3.524], [9.411, 0.188, 0.661], [6.183, 4.419, 1.471], [1.343, 0.911, 0.262], [1.32, 4.66, 0.705], [2.189, 0.107, 4.073], [10.95, 6.862, 1.32], [10.403, 5.531, 9.549], [4.897, 2.797, 5.041], [1.974, 2.969, 3.776], [1.347, 7.185, 10.319], [6.269, 8.043, 5.534], [7.949, 2.672, 10.789], [3.664, 5.358, 0.231], [10.936, 0.743, 2.709], [6.221, 9.213, 9.57], [7.561, 0.744, 2.348], [6.337, 10.096, 0.983], [2.555, 1.645, 8.686], [5.284, 1.22, 10.006], [6.168, 7.496, 1.159], [7.754, 0.646, 8.754], [3.466, 7.845, 1.109], [5.707, 0.301, 4.346], [10.041, 9.288, 2.277], [2.718, 5.04, 8.635], [10.213, 8.261, 8.732], [0.221, 3.062, 9.389]], "Ta": [[5.094, 1.066, 6.021], [2.012, 5.467, 6.871], [9.127, 1.64, 5.738], [1.998, 6.477, 0.787], [3.45, 4.02, 4.569], [9.189, 4.77, 3.954], [8.317, 9.858, 1.429], [1.02, 2.956, 0.023], [7.807, 9.156, 5.075], [4.447, 5.463, 9.274], [0.957, 1.44, 4.042], [5.635, 0.25, 2.449], [0.325, 10.552, 1.148], [10.052, 7.675, 6.901], [7.124, 10.056, 8.253], [4.583, 7.149, 5.382], [2.952, 8.626, 3.125], [0.55, 9.786, 8.641], [5.001, 8.609, 0.09], [4.509, 3.773, 1.064]], "Zr": [[10.885, 7.506, 3.249], [1.047, 2.246, 7.611], [8.746, 2.156, 1.376]]}}, "structure_relaxed_by_dft": {"cubic_cell_side_angstrom": 10.812, "positions_angstrom": {"Hf": [[7.056, 5.769, 1.602], [6.585, 4.038, 6.072], [3.317, 0.975, 10.549], [9.615, 7.252, 10.382], [9.475, 4.209, 8.514], [6.55, 2.675, 9.028], [2.095, 9.595, 5.878]], "O": [[4.176, 1.148, 1.8], [4.107, 4.24, 2.194], [9.364, 2.044, 7.606], [0.11, 9.323, 10.583], [0.254, 3.883, 7.202], [6.5, 10.42, 6.726], [8.725, 6.158, 2.746], [10.007, 2.724, 4.498], [2.826, 5.344, 4.773], [0.28, 9.048, 6.721], [10.782, 5.487, 4.058], [3.563, 9.849, 10.573], [5.516, 2.449, 7.209], [0.283, 0.124, 8.651], [1.192, 8.407, 4.294], [8.023, 6.216, 0.043], [2.775, 2.909, 0.31], [3.679, 0.193, 6.431], [5.489, 5.647, 6.991], [5.209, 4.758, 4.698], [8.216, 9.136, 10.364], [7.521, 3.997, 7.84], [8.768, 10.651, 5.28], [4.428, 7.269, 9.357], [9.046, 5.923, 7.354], [5.213, 4.338, 9.244], [10.007, 3.215, 1.826], [7.337, 9.329, 3.098], [9.057, 7.945, 4.866], [7.385, 2.189, 5.501], [2.485, 9.247, 7.855], [8.202, 4.742, 5.151], [1.771, 6.643, 2.571], [3.22, 6.527, 6.848], [3.494, 8.355, 5.098], [0.447, 1.077, 6.036], [1.672, 9.316, 2.042], [4.266, 9.347, 2.601], [8.085, 8.691, 7.04], [7.691, 3.857, 2.664], [0.59, 6.455, 6.44], [2.062, 3.157, 5.392], [4.386, 6.826, 3.429], [9.249, 0.6, 0.868], [6.315, 4.038, 0.729], [1.348, 0.969, 0.591], [1.179, 4.74, 0.898], [2.307, 0.199, 4.353], [10.788, 7.012, 1.14], [10.255, 5.54, 9.682], [4.552, 2.234, 4.567], [1.956, 2.825, 2.915], [1.466, 7.414, 9.726], [6.126, 7.805, 5.329], [8.282, 3.07, 10.088], [3.322, 5.355, 10.456], [0.06, 0.684, 2.989], [5.841, 9.111, 9.163], [7.113, 0.949, 2.022], [6.065, 9.913, 0.842], [2.643, 1.483, 8.766], [5.041, 2.101, 10.33], [5.879, 7.271, 1.11], [7.215, 0.74, 9.004], [3.334, 7.59, 1.029], [5.882, 10.728, 4.431], [9.623, 9.108, 2.065], [2.652, 4.44, 7.987], [9.937, 8.081, 8.559], [0.199, 2.903, 9.796]], "Ta": [[5.226, 0.963, 5.991], [1.714, 4.958, 6.407], [9.152, 1.573, 5.824], [1.837, 6.503, 0.515], [3.525, 3.715, 3.93], [9.271, 4.431, 3.68], [8.031, 10.003, 1.353], [0.833, 2.962, 0.76], [7.371, 9.257, 5.108], [4.108, 5.696, 8.425], [1.136, 1.599, 4.226], [5.377, 0.005, 2.518], [0.316, 10.328, 1.376], [9.735, 7.474, 6.668], [7.383, 9.763, 8.577], [4.575, 6.635, 5.326], [2.908, 8.085, 3.151], [0.829, 9.135, 8.691], [4.819, 8.441, 0.016], [4.416, 3.895, 0.301]], "Zr": [[10.579, 7.333, 3.193], [0.895, 1.887, 8.014], [8.153, 2.535, 1.193]]}}, "run_times": ["melt and quench on the learned potential PET-MAD-S 1.6 (with VASP's single points, to correct its pressure), 6 runs (100 atoms): 5,011 to 5,601 s each on 4 vCPUs (AMD EPYC, Intel Xeon).", "r²SCAN+rVV10 relaxation in VASP, 6 runs (100 atoms): 462 to 1,705 s each on 16 vCPUs (AMD EPYC, Intel Xeon).", "r²SCAN response to a field in VASP, 4 runs (100 atoms): 1,477 to 3,371 s each on 16 vCPUs (AMD EPYC, Intel Xeon).", "r²SCAN+rVV10 force constants in VASP, 4 runs (100 atoms): 641 to 1,548 s each on 16 vCPUs (AMD EPYC, Intel Xeon).", "r²SCAN+rVV10 elastic constants in VASP, 6 runs (100 atoms): 552 to 1,549 s each on 16 vCPUs (AMD EPYC, Intel Xeon).", "HSE06 levels in VASP, 4 runs (100 atoms): 129 to 408 s each on 16 vCPUs (AMD EPYC).", "r²SCAN optical spectrum in VASP, 4 runs (100 atoms): 709 to 1,278 s each on 16 vCPUs (AMD EPYC, Intel Xeon)."]}